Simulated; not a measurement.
{"formula": "BaF2", "space_group": "Fm-3m", "property": "relaxed structure and formation energy", "method": {"name": "r²SCAN", "program": "dft", "known_error": "On oxides and halides in our tests, it missed measured formation enthalpies by 0.07 eV per atom and volumes by 1% on average. Its competing phases and elements may have used any of our builds. Put on one zero, their energies agreed within 0.13 meV per atom in nine of ten, but about one magnetic run in fifty ended in another state."}, "notes": ["A learned potential took the relaxation's first steps, and DFT finished it. No distortion of lower symmetry was looked for, except any that an order of spins or orbitals brings, so the crystal may be unstable against one.", "The hull is built from a list of measured and predicted phases of these elements, in the same method. Most of those were relaxed by a learned potential and then loosely by DFT, which in a few left the potential's cell as it was.", "The formation energy is relative to bcc Ba and F₂ molecules.", "The gap of a halide in r²SCAN is typically 25 to 35% too narrow, by our tests."], "values": {"formation_energy_eV_per_atom": -4.183, "energy_above_hull_meV_per_atom": 0, "cohesive_energy_eV_per_atom": 5.45, "band_gap_eV": 7.41, "gap_is_direct": false, "least_direct_gap_eV": 7.52, "density_g_per_cm3": 4.9, "volume_Å3_per_atom": 19.8, "magnetic_order": "none", "dimensions_of_bonding": 3, "is_polar": false, "nearest_neighbours_Å": {"Ba–F": 2.68}, "neighbours": {"Ba": "8 F at 2.68 Å [BaF₈ cube]", "F": "4 Ba at 2.68 Å"}, "lowest_mixture_of_other_formulas": [{"formula": "Ba2F5", "space_group": "Ibam", "share_of_atoms": 0.933, "formation_energy_eV_per_atom": -3.574, "structure_is_from": "Alexandria"}, {"formula": "Ba", "share_of_atoms": 0.067}], "energy_above_that_mixture_meV_per_atom": -848}, "measured": ["Measured at an unlisted temperature: a = 6.200 Å (Wyckoff, Crystal Structures, volume 1, 1963; COD 9009004). The relaxed volume is 0.3% smaller.", "The measured enthalpy of formation is −4.176 eV per atom, at 298 K, taken here to be of the form with space group Fm-3m (quoted by Vasiliu et al., Journal of Physical Chemistry A, 2018).", "The measured band gap is 10.6 eV, at 298 K, by two-photon absorption, taken here to be of the form with space group Fm-3m (Tsujibayashi et al., Applied Physics Letters, 2002).", "Another published value of the band gap is 11 eV, at an unstated temperature, taken here to be of the form with space group Fm-3m (quoted by Foster et al., Physical Review B, 2009).", "The measured least direct gap is 11 eV, at an unstated temperature, from reflectance spectra (quoted by Cadelano and Cappellini, arXiv:1107.5962, 2011).", "The measured bulk modulus is 58.1 GPa, at 298 K, by ultrasonic pulse superposition, on a single crystal (Jones, thesis, 1976).", "The measured isotropic shear modulus is 25.5 GPa, at room temperature, by ultrasonic pulse superposition, on a single crystal (Jones, thesis, 1976).", "The measured Debye temperature is 282 K, from elastic constants at 0 K, on a single crystal (Gerlich, Physical Review, 1964).", "The measured melting point is 1641 K (quoted by Shang et al., arXiv:2505.10692, 2025).", "The measured heat capacity is 23.73 J/(K·mol of atoms), at 298.15 K (quoted by the CRC Handbook of Chemistry and Physics, 2000).", "The measured standard entropy is 32.13 J/(K·mol of atoms), at 298.15 K (quoted by the CRC Handbook of Chemistry and Physics, 2000).", "The measured thermal conductivity of the lattice is 6.8 W/(m K), at 300 K, on a crystal (quoted by Karimov et al., 2019).", "The measured static permittivity is 7.36, at 300 K, by the method of substitution, on single crystals (Andeen et al., Journal of Applied Physics, 1971).", "The measured electronic permittivity is 2.12, at 22 °C, by fitting infrared reflectivity spectra (Passerat de Silans et al., arXiv:0905.4710, 2009).", "The measured refractive index is 1.465, for light of 2,000 nm, at 300 K, by refraction through a prism (Leviton et al., arXiv:0805.0090, 2008).", "The measured isotropic chemical shift of its F atoms is −14.3 ppm, relative to CFCl₃, by magic-angle-spinning NMR (Sadoc et al., arXiv:1105.1645, 2011).", "The measured lowest 4f–5d absorption of dilute Ce³⁺ in this crystal is 4.25 eV (assessed by Dorenbos, Journal of Materials Chemistry C, 2023).", "The measured Stokes shift of dilute Ce³⁺ in this crystal is 0.19 eV (assessed by Dorenbos, Journal of Materials Chemistry C, 2023).", "The measured higher 5d–4f emission band of dilute Ce³⁺ in this crystal is 4.06 eV, from the absorption and Stokes shift (assessed by Dorenbos, Journal of Materials Chemistry C, 2023).", "The measured activation energy for migration of its F atoms is 0.59 eV, for motion of a fluorine vacancy, from ionic conductivity (quoted by Skordas, arXiv:1511.09342, 2015).", "The measured elastic constants are C₁₁ = 92.1 GPa and C₄₄ = 25.7 GPa, at 298 K, by ultrasonic pulse superposition, on a single crystal (Jones, thesis, 1976).", "The measured elastic constant C₁₂ is 41.1 GPa, at 300 K, by ultrasonic pulse echo, on a single crystal (Crouch et al., NUWC TP 110, 1968).", "A measured enthalpy of formation is usually for about 298 K, and from the elements in their standard states. It includes zero-point motion and the heat that the compound and its elements take up from 0 K, which a calculated formation energy leaves out.", "A measured gap includes the effects of vibrations and of spin–orbit coupling, which usually narrow it, and an optical one is lower again by the exciton's binding. Where the gap is indirect, a value that isn't said to be direct or indirect may be the lowest direct gap.", "Measured: band gap 10.5 eV.", "Measured: cohesive energy 5.31 eV per atom (heats of formation).", "Measured: cohesive energy 5.301 eV per atom.", "Measured: density 4.88 g/cm³ (fluorite, single crystal, theoretical (X-ray) density).", "Measured: density 4.89 g/cm³ (undoped).", "Measured: density 4.83 g/cm³ (cubic, 298 K).", "Measured: formation enthalpy -1207.1 kJ/mol (298 K).", "Measured: formation enthalpy -1209 kJ/mol (298 K).", "Measured: formation enthalpy -287.9 kcal/mol (298 K).", "Measured: smallest direct gap 11.0 eV (fluorite, single crystal, Γ15-Γ1 interband transition, above exciton peak, reflection spectra).", "Measured: smallest direct gap 11.0 eV (far-UV reflectance).", "Measured: volume 19.86 Å³/atom (diffraction)."], "structure": {"cell": {"a": 6.194}, "sites": [["Ba", "4a", 0, 0, 0], ["F", "8c", 0.25, 0.25, 0.25]], "relaxed_in": "r²SCAN", "before_relaxation": {"source": "a measured one from the Crystallography Open Database", "space_group": "Fm-3m", "cell": {"a": 6.2}, "sites": [["Ba", "4a", 0, 0, 0], ["F", "8c", 0.25, 0.25, 0.25]]}}, "notes_on_the_results": {"notes": ["Through its 8 F, Ba shares edges with 12 Ba.", "Another structure of this formula, one from the Materials Project in space group Pnma, lies 20 meV per atom above the crystal.", "The relaxed crystal is itself among the listed phases, one from the Materials Project, and the Materials Project or the COD lists a sample in its space group.", "No moments survive from a start with parallel spins.", "The band gap is indirect, from a point near k = (0.46, 0.46, 0) to Γ. The least direct gap lies at Γ. Here k is in the reciprocal axes of the conventional cell."]}, "run_times": {"relaxation_and_ground_state": ["r²SCAN single point, 2 runs (3 atoms): 4 s (6×6×6 k-mesh, spin-polarised) and 5 s (9×9×9 k-mesh) on 4 vCPUs (Intel Xeon).", "r²SCAN relaxation (3 atoms, 6×6×6 k-mesh, 3 steps): 4 s on 4 vCPUs (Intel Xeon).", "r²SCAN single point with band energies, 2 runs (3 atoms, 6×6×6 k-mesh): 5 s (bands at 46 k-points) and 5 s (bands at 11 k-points) on 4 vCPUs (Intel Xeon).", "Together these used 92 vCPU-seconds."]}}